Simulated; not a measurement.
{"formula": "CrTiO4(SO4)", "space_group": "P1", "property": "relaxed structure and formation energy", "method": {"name": "r²SCAN", "program": "dft", "known_error": "On oxides and halides in our tests, it missed measured formation enthalpies by 0.07 eV per atom and volumes by 1% on average. Its competing phases and elements may have used any of our builds. Put on one zero, their energies agreed within 0.13 meV per atom in nine of ten, but about one magnetic run in fifty ended in another state."}, "notes": ["The hull is built from a list of measured and predicted phases of these elements, in the same method. Most of those were relaxed by a learned potential and then loosely by DFT, which in a few left the potential's cell as it was.", "In our tests the cohesive energies of 22 transition metals missed by 0.4 eV per atom on average, and a compound carries its elements' errors in proportion.", "A label such as Cr1 counts that element's sites, in the structure's order.", "Our list of phases has no other structure of this formula, so none was compared.", "The relaxed crystal is itself among the listed phases, one from the Materials Project.", "The gap in r²SCAN is typically 20 to 30% too narrow, by our tests."], "caution": "Some of these results are doubtful; see the notes after them.", "values": {"formation_energy_eV_per_atom": -1.997, "energy_above_hull_meV_per_atom": 26, "cohesive_energy_eV_per_atom": 5.07, "band_gap_eV": 2.0, "gap_is_direct": true, "least_direct_gap_eV": 2.0, "density_g_per_cm3": 2.66, "volume_Å3_per_atom": 14.73, "magnetic_order": "none", "dimensions_of_bonding": 3, "is_polar": true, "nearest_neighbours_Å": {"S–O": 1.42, "Cr–O": 1.55, "Ti–O": 1.87}, "neighbours": {"Cr1, Cr2 and Cr3": "4 O at 1.55 to 1.69 Å [CrO₄ tetrahedron]", "Ti1, Ti2 and Ti3": "6 O at 1.87 to 2.00 Å [TiO₆ octahedron, angles 85 to 95°]", "S1, S2 and S3": "4 O at 1.42 to 1.51 Å", "O1, O2, O4, O5, O7, O16, O20, O23 and O24": "1 Cr at 1.65 to 1.69 Å and 1 Ti at 1.87 to 2.00 Å (Cr–O–Ti 138 to 164°)", "O3, O6, O8, O9, O10, O13, O15, O17 and O18": "1 S at 1.49 to 1.51 Å and 1 Ti at 1.93 to 2.00 Å (S–O–Ti 140 to 153°)", "O11, O12 and O14": "1 S at 1.42 Å", "O19, O21 and O22": "1 Cr at 1.55 Å"}, "shortest_distances_of_other_pairs_Å": {"Cr–Ti": 3.39}, "lowest_mixture_of_other_formulas": [{"formula": "TiO(SO4)", "space_group": "C2/c", "share_of_atoms": 0.636, "formation_energy_eV_per_atom": -2.221, "structure_is_from": "the Materials Project"}, {"formula": "Cr5O12", "space_group": "Pbcn", "share_of_atoms": 0.309, "formation_energy_eV_per_atom": -1.969, "structure_is_from": "the Materials Project"}, {"formula": "O2", "space_group": "C2/m", "share_of_atoms": 0.054, "formation_energy_eV_per_atom": -0.028, "structure_is_from": "the Materials Project"}], "energy_above_that_mixture_meV_per_atom": 26}, "structure": {"cell": {"a": 8.6, "b": 8.631, "c": 8.843, "alpha": 116.55, "beta": 91.44, "gamma": 119.31}, "sites": [["Cr", "1a", 0, 0, 0], ["Cr", "1a", 0.0614, 0.5901, 0.4978], ["Cr", "1a", 0.7589, 0.0004, 0.478], ["Ti", "1a", 0.1661, 0.0854, 0.6657], ["Ti", "1a", 0.3738, 0.4878, 0.3043], ["Ti", "1a", 0.8637, 0.4965, 0.8261], ["S", "1a", 0.2373, 0.5316, 0.9768], ["S", "1a", 0.4891, 0.2998, 0.5007], ["S", "1a", 0.5379, 0.2879, -0.0092], ["O", "1a", 0.0024, 0.5693, 0.669], ["O", "1a", 0.0512, 0.9905, 0.8185], ["O", "1a", 0.0905, 0.579, 0.9769], ["O", "1a", 0.1627, 0.8374, 0.5483], ["O", "1a", 0.1946, 0.1839, 0.1741], ["O", "1a", 0.1596, 0.3351, 0.8001], ["O", "1a", 0.213, 0.5217, 0.4423], ["O", "1a", 0.2288, 0.4764, 0.1163], ["O", "1a", 0.3015, 0.1954, 0.5271], ["O", "1a", 0.4071, 0.2446, 0.8403], ["O", "1a", 0.4183, 0.6977, 0.0061], ["O", "1a", 0.5111, 0.154, 0.3601], ["O", "1a", 0.4998, 0.4633, 0.4716], ["O", "1a", 0.4916, 0.1042, -0.0129], ["O", "1a", 0.5389, 0.4474, 0.1574], ["O", "1a", 0.5481, 0.7795, 0.4173], ["O", "1a", 0.6358, 0.4229, 0.6757], ["O", "1a", 0.7286, 0.4015, 0.973], ["O", "1a", 0.7795, 0.0466, 0.3266], ["O", "1a", 0.7911, 0.2039, 0.6609], ["O", "1a", 0.8503, 0.0527, 0.0241], ["O", "1a", 0.8818, 0.4502, 0.3359], ["O", "1a", 0.914, 0.7632, 0.9726], ["O", "1a", 0.9273, 0.9637, 0.5144]], "relaxed_in": "r²SCAN", "before_relaxation": {"source": "a calculated one from the Materials Project", "space_group": "P1", "cell": {"a": 8.596, "b": 8.659, "c": 9.06, "alpha": 116.9, "beta": 91.21, "gamma": 118.91}, "sites": [["Cr", "1a", 0, 0, 0], ["Cr", "1a", 0.0682, 0.5824, 0.502], ["Cr", "1a", 0.7791, 0.0012, 0.4922], ["Ti", "1a", 0.1859, 0.0871, 0.6801], ["Ti", "1a", 0.3858, 0.4878, 0.3089], ["Ti", "1a", 0.8808, 0.5011, 0.8322], ["S", "1a", 0.269, 0.5537, 0.9965], ["S", "1a", 0.4958, 0.2835, 0.5008], ["S", "1a", 0.56, 0.2868, 0.002], ["O", "1a", 0.0222, 0.5809, 0.6813], ["O", "1a", 0.0435, 0.9849, 0.8161], ["O", "1a", 0.1168, 0.5912, 0.9738], ["O", "1a", 0.163, 0.8249, 0.5408], ["O", "1a", 0.204, 0.1823, 0.1617], ["O", "1a", 0.2091, 0.3538, 0.8301], ["O", "1a", 0.2216, 0.5096, 0.442], ["O", "1a", 0.2482, 0.5093, 0.1404], ["O", "1a", 0.3128, 0.1988, 0.541], ["O", "1a", 0.4171, 0.1919, 0.8347], ["O", "1a", 0.4501, 0.722, 0.0298], ["O", "1a", 0.5049, 0.1209, 0.3662], ["O", "1a", 0.5062, 0.4364, 0.4555], ["O", "1a", 0.5398, 0.1325, 0.0338], ["O", "1a", 0.5435, 0.4521, 0.1443], ["O", "1a", 0.5656, 0.7794, 0.434], ["O", "1a", 0.6487, 0.4143, 0.6701], ["O", "1a", 0.7453, 0.4018, 0.9755], ["O", "1a", 0.8037, 0.0453, 0.3401], ["O", "1a", 0.8195, 0.2128, 0.6742], ["O", "1a", 0.8553, 0.0653, 0.0354], ["O", "1a", 0.878, 0.4307, 0.3489], ["O", "1a", 0.9113, 0.7595, 0.9722], ["O", "1a", 0.9466, 0.9621, 0.5277]]}}, "notes_on_the_results": {"notes": ["DFT reaches this structure both by itself and after a learned potential has taken the relaxation's first steps. No distortion of lower symmetry was looked for, except any that an order of spins or orbitals brings, so the crystal may be unstable against one.", "The crystal's relaxation moved far from the starting structure.", "Through its 4 O, each Cr shares corners with 3 Ti. Through its 6 O, each Ti shares corners with 3 Cr and 3 S. Through its 4 O, each S shares corners with 3 Ti.", "The formation energy is relative to antiferromagnetic bcc Cr, ω-Ti (lower in r²SCAN than its usual form), orthorhombic S₈ and O₂ molecules.", "No moments survive from a start with parallel spins.", "The band gap is direct, at the zone-boundary point k = (0, 0.5, −0.5). The valence bands are as high at a point near k = (0.41, −0.3, 0.2), to within 0.01 eV. Here k is in the reciprocal axes of the conventional cell."]}, "run_times": {"relaxation_and_ground_state": ["The learned potential PET-OMat, first guess at the structure, which DFT may not use (33 atoms): 23 s on 4 vCPUs (AMD EPYC).", "r²SCAN single point, 3 runs (33 atoms): from 29 s (3×3×3 k-mesh, spin-polarised) to 38 s (100 k-points) on 16 vCPUs (AMD EPYC), summing to 99 s.", "r²SCAN relaxation, 2 runs (33 atoms, 3×3×3 k-mesh): 37 s (9 steps) and 37 s (10 steps) on 16 vCPUs (AMD EPYC).", "r²SCAN single point with band energies, 3 runs (33 atoms, 3×3×3 k-mesh): from 20 s (bands at 15 k-points) to 48 s (bands at 119 k-points) on 16 vCPUs (AMD EPYC), summing to 1.8 min.", "Together these used 76 vCPU-minutes."]}}